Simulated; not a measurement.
{"formula": "FeTaTe2", "space_group": "P2_1/c", "property": "orbital make-up of the electronic states", "method": {"name": "r²SCAN+rVV10, with Löwdin's projections of the states", "program": "our DFT code", "known_error": "In our tests on 61 crystals, our DFT code and VASP agreed within 0.05 eV on a centre and 1 point on a share nine times in ten, but another choice of orbitals often changes a share by 10 to 60% of itself, and typically moves a centre by 0.1 eV, or by 0.3 for an early metal's d and 0.7 for a metal's p."}, "notes": ["Our DFT code projects the states on free atoms' orbitals, made orthogonal by Löwdin's method, and our own script averages over energy, so counts and shares are approximate.", "A shell's centre is the mean energy of the middle 80% of its filled states, over all its element's atoms, and its marks are the means around their 10% and 90% points. Its count includes its share of the bonds, so a formally empty shell has one too.", "Energies are from the Fermi level, and states are counted down to −12 eV, or −17 for Ta 5d, Te 5s and Te 5p. A shell may have gaps between its marks, so its centre is a mean and needn't be a level. Weight in a distant band can pull a mark far out, and the centre too.", "Densities of states are of both spins, and are converged to about 5%, except beside narrow peaks and in dips. Those at the Fermi level are averaged over about 0.1 eV, so beside a steep edge they take in its tail.", "The rest of the states lies in shells that aren't named, such as most elements' outer s, or in no orbital, as between the atoms. Most metals' empty p shells aren't projected on, so their neighbours' counts and shares take in part of that weight.", "These states are calculated without spin–orbit coupling, which would split Ta 5d and Te 5p.", "The remaining notes are on the crystal's structure and ground state.", "r²SCAN+rVV10 can give a metal moments that are too large, or that the real one lacks, and can choose the wrong order.", "r²SCAN puts the magnetic metals Cr, Fe and Co too low in energy beside many of their compounds, so this crystal's energy above the hull may be too high."], "caution": "The crystal's structure or ground state is in some doubt; see the notes after the results.", "values": {"filled_shells": {"Fe 3d": {"electrons_per_atom": 6.8, "centre_eV": -2.65, "lower_mark_eV": -4.7, "upper_mark_eV": -0.8}, "Ta 5d": {"electrons_per_atom": 4.2, "centre_eV": -2.75, "lower_mark_eV": -6.9, "upper_mark_eV": -0.6}, "Te 5s": {"electrons_per_atom": 1.8, "centre_eV": -11.91, "lower_mark_eV": -12.9, "upper_mark_eV": -7.1}, "Te 5p": {"electrons_per_atom": 4.3, "centre_eV": -3.69, "lower_mark_eV": -5.9, "upper_mark_eV": -1.4}}, "states_at_the_fermi_level_per_eV_per_atom": 0.21, "mean_states_per_eV_per_atom_in_ranges_from_the_fermi_level": {"−1.5 to 0 eV": 0.65, "−0.3 to 0 eV": 0.32, "0 to 0.3 eV": 0.41, "0 to 1.5 eV": 0.62}, "shares_at_the_fermi_level_percent": {"Ta 5d": 53, "Fe 3d": 22, "Te 5p": 19, "Te 5s": 1, "the rest": 6}, "states_at_the_fermi_level_per_eV_per_atom_of_its_element": {"Fe 3d": 0.19, "Ta 5d": 0.45, "Te 5s": 0.003, "Te 5p": 0.083}}, "structure": {"cell": {"a": 8.267, "b": 6.319, "c": 8.023, "beta": 116.02}, "sites": [["Fe", "4e", 0.1021, 0.1421, 0.059], ["Ta", "4e", 0.0208, 0.528, 0.8225], ["Te", "4e", 0.232, 0.75, 0.6495], ["Te", "4e", 0.3072, 0.24, 0.9016]], "relaxed_in": "r²SCAN+rVV10", "starting_structure": "a calculated one from the Alexandria database"}, "ground_state": {"method": "r²SCAN+rVV10", "program": "our DFT code", "energy_above_hull_meV_per_atom": 48, "magnetic_order": "ferromagnetic", "kind_of_order_is_decided_in_this_method": false}, "notes_on_the_results": {"notes": ["Within 1.5 eV of the Fermi level the density of states, per eV and atom and averaged over about 0.1 eV, is highest (0.95) at +1.45 eV. Within 1.5 eV of the Fermi level it is lowest (0.21) at the Fermi level.", "The remaining notes are on the crystal's structure and ground state.", "The magnetic order is undecided, since the lowest states are too close to rank with confidence."]}, "run_times": {"this_property": ["Our DFT code, r²SCAN+rVV10 single point with density of states (16 atoms, 150 k-points, 891-point k-mesh for the density of states, spin-polarised): 4.1 min on 16 vCPUs (AMD EPYC)."]}}